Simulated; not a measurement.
{"formula": "K3MnO4", "space_group": "P2_13", "property": "orbital make-up of the electronic states", "method": {"name": "r²SCAN+U (U = 1.7 eV on Mn), with Löwdin's projections of the states", "program": "our DFT code", "known_error": "In our tests on eleven compounds of Cr to Ni, VASP's U, which acts on other orbitals than our DFT code's, gave the d states 1 to 9 points more of the valence edge, in one made the lowest empty state another band's, and moved the d states' centre up by up to 0.4 eV and the anion's p down by up to 0.6 in the five where those were compared, while another choice of orbitals often changes a share by 10 to 60% of itself."}, "notes": ["Our DFT code projects the states on free atoms' orbitals, made orthogonal by Löwdin's method, and our own script averages over energy, so counts and shares are approximate.", "A shell's centre is the mean energy of the middle 80% of its filled states, over all its element's atoms, and its marks are the means around their 10% and 90% points. Its count includes its share of the bonds, so a formally empty shell has one too.", "What a shell has below the lowest energy that is counted, as in the 2s bands of N, O and F, is left out, so its count can be short.", "Energies are from the valence-band top, and states are counted down to −12 eV, or −17 for K 3p. A shell may have gaps between its marks, so its centre is a mean and needn't be a level. Weight in a distant band can pull a mark far out, and the centre too.", "The U lowers the filled states of the shell that it acts on and raises the empty ones, so these figures depend on its size.", "The shares of the highest filled and the lowest empty state are means over any states that are degenerate with them. Those within 0.3 eV can differ, since a flatter band nearby can outweigh that state.", "The rest of the states lies in shells that aren't named, such as most elements' outer s, or in no orbital, as between the atoms. Most metals' empty p shells aren't projected on, so their neighbours' counts and shares take in part of that weight.", "The remaining notes are on the crystal's structure and ground state.", "In our tests on oxides, the gap in r²SCAN with a U missed measured ones by 0.5 eV on average, and was about as often too wide as too narrow.", "r²SCAN+U can choose the wrong magnetic order, or give one to a crystal that really has none."], "caution": "The crystal's structure or ground state is in some doubt; see the notes after the results.", "values": {"filled_shells": {"K 3p": {"electrons_per_atom": 5.9, "centre_eV": -13.1, "lower_mark_eV": -13.7, "upper_mark_eV": -12.4}, "Mn 3d": {"electrons_per_atom": 4.8, "centre_eV": -4.28, "lower_mark_eV": -5.5, "upper_mark_eV": -0.9}, "O 2p": {"electrons_per_atom": 5.0, "centre_eV": -2.75, "lower_mark_eV": -4.5, "upper_mark_eV": -1.1}}, "shares_within_0.3_eV_of_the_valence_band_top_percent": {"O 2p": 63, "Mn 3d": 33, "the rest": 4}, "shares_within_0.3_eV_of_the_conduction_band_bottom_percent": {"Mn 3d": 49, "O 2p": 43, "the rest": 8}, "shares_of_the_highest_filled_state_percent": {"O 2p": 65, "Mn 3d": 32, "the rest": 3}, "shares_of_the_lowest_empty_state_percent": {"Mn 3d": 51, "O 2p": 37, "the rest": 12}, "other_spins_edge_below_the_valence_band_top_eV": 1.24, "other_spins_edge_above_the_conduction_band_bottom_eV": 0.7, "top_and_bottom_have_opposite_spins": false}, "structure": {"cell": {"a": 8.208}, "sites": [["K", "4a", 0.0133, 0.0133, 0.0133], ["K", "4a", 0.5357, 0.5357, 0.5357], ["K", "4a", 0.7851, 0.7851, 0.7851], ["Mn", "4a", 0.2359, 0.2359, 0.2359], ["O", "4a", 0.3536, 0.3536, 0.3536], ["O", "12b", 0.0362, 0.2515, 0.289]], "relaxed_in": "r²SCAN+U (U = 1.7 eV on Mn)", "starting_structure": "a calculated one from the Materials Cloud three-dimensional crystals database, as copied in the data set Massive Atomic Diversity"}, "ground_state": {"method": "r²SCAN+U", "program": "our DFT code", "energy_above_hull_meV_per_atom": 19, "magnetic_order": "ferromagnetic", "kind_of_order_is_decided_in_this_method": false}, "notes_on_the_results": {"notes": ["The highest energy at which K 3p holds most of the states is −12.37 eV, and the next band begins 6.80 eV above that.", "The remaining notes are on the crystal's structure and ground state.", "The crystal lies 19 meV per atom above another structure of this formula, one built by analogy with a form of K₃CrO₄, in space group Pnma.", "The magnetic order is undecided, since the lowest states are too close to rank with confidence.", "The gap depends on the order: in r²SCAN+U and on the same k-points, another state, with opposed spins and no net moment, has a gap that is 0.12 eV wider.", "The electrons with a U may settle in several states, and this is the lowest that a search found in this cell."]}, "run_times": {"this_property": ["Our DFT code, r²SCAN+U single point with density of states (32 atoms, 3×3×3 k-mesh, 7×7×7 k-mesh for the density of states, spin-polarised): 94 s on 16 vCPUs (AMD EPYC)."]}}